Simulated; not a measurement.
{"material": "amorphous SiO₂/largely crystalline HfO₂ with an oxide layer of 75% Ge and 25% Y", "family": "dipole layers between amorphous silica and largely crystalline hafnia", "design": {"dopant": "Ge", "codopant": "Y", "share": 25}, "added_cations_1e14_per_cm2": {"Ge": 5.44, "Y": 1.81}, "method": "Learned potentials made this structure. NEP89 quenched the two films, and PET-MAD relaxed them, and then, with every mass set to 25 u, melted the middle of the stack at 5000 K, held it at 3200 K for 4.5 ps, cooled it to 1400 K in 9 ps and then to 100 K, and relaxed it. r²SCAN at 500 eV (PAW, Γ point, dipole correction) then relaxed it for up to 12 steps, towards 0.12 eV/Å. Atoms tagged 0 stayed where the potentials put them, and those tagged 2 moved as one body. The undoped stacks' and crystalline oxides' values were calculated beforehand in the DFT code, with the same PAW files. A threshold shift is the vacuum step of a blank, which is the same stack with a layer of HfO₂, less this stack's.", "check_against_measurements": "This method missed its check: for six elements, differences between mean shifts were 0.32 V off, where 0.25 was allowed and predicting no change gives 0.44. That supports a large change's direction, and not its size. The other quantities are unchecked. No measured shift was compared for Ge. Measured with Y alone, in other stacks: −0.14 V for 0.1 nm of its oxide, and −0.22 V for 0.7 nm (Zheng et al., IEEE Transactions on Electron Devices, 2022).", "limits": "There is no silicon channel, gate metal or fixed charge, and the layer was put at the interface by hand. The potentials have no explicit long-range electrostatics. PET-MAD's energies favour large dipoles more than r²SCAN's do, so it probably exaggerates differences between layers. The slab's free faces can set its gap. The melt's height is fixed by an assumed volume for each oxide, which the added thickness mostly repeats.", "note": "This is one small glass. Its step scatters from glass to glass by 0.6 to 1.2 V, depending on the layer, so only the mean of many is a prediction. A state's shares are as the DFT code divides it among the atoms, and another division would give other shares.", "zero_of_the_shifts": "The blank only adds HfO₂ to HfO₂, which should shift nothing, yet its vacuum step lies 0.26 ± 0.05 V from that of the stack with no layer, for an unknown cause. So the zero of these shifts is unsure by about that much, and those from the blank were mostly more negative than the measured ones. This layer's mean shift is negative from the blank and positive from the stack with no layer, so the calculation doesn't show which way it moves a threshold.", "threshold_shift_of_all_cells_V": {"mean": -0.084, "standard_error": 0.071, "cells": 126, "mean_from_the_stack_with_no_layer": 0.177}, "r2SCAN": {"vacuum_step_hafnia_less_silica_eV": -0.462, "slab_gap_eV": 3.977, "highest_filled_state_shares": {"O": 0.96, "Si": 0.0, "Hf": 0.04, "Ge": 0.0, "Y": 0.0}, "lowest_empty_state_shares": {"O": 0.54, "Si": 0.04, "Hf": 0.23, "Ge": 0.17, "Y": 0.02}, "threshold_shift_V": -1.466, "largest_force_left_eV_per_angstrom": 0.054, "dopants": {"Ge": {"effective_coordination_number": 4.09, "oxygen_bond_angstrom": 1.767, "share_of_its_oxygens_on_Si": 0.22, "share_of_its_oxygens_on_Hf": 0.57}, "Y": {"effective_coordination_number": 5.42, "oxygen_bond_angstrom": 2.274, "share_of_its_oxygens_on_Si": 0.1, "share_of_its_oxygens_on_Hf": 0.6}}, "Si_O_Si_bridges": 44, "oxygens_on_one_Si": 8, "O_O_bonds": 0}, "structure_from_the_learned_potentials": {"cell_angstrom": [10.5, 10.5, 29.0], "elements": "O O O O Si O O Si Si Si O O Si O O O O Si Si O O O O O Si Si O Si O O O O O Si Si Si O Si Si Si Si O O O O O O Si O O O O O O O O O O Si Si Si O O Si O O Si O O O Si O O O O O Hf O O Hf O O O O Hf O O O O O O O Hf O Hf O Hf O O Hf O O Hf Hf Hf Hf O Hf Hf O O Hf O O Hf O O O O O O Hf Hf O Hf O O O O O Hf Hf Hf O O Hf O Hf O O Hf O O O O O Ge Ge Ge O O O Y O O O O O Ge O O O Ge Y O O Ge", "tags": "10110100000110001001000101100101011111111000110110010101111011101001000121111222212212211111221112221112111221121212212121112112121222221221122211111111111111111111111", "positions_angstrom": [[2.596, 6.771, 10.232], [8.428, 9.501, 7.392], [1.067, 2.585, 9.701], [0.702, 6.245, 13.162], [6.46, 1.243, 5.915], [7.267, 6.979, 12.152], [7.334, 5.438, 5.632], [0.918, 10.482, 6.429], [5.293, 10.36, 8.16], [8.407, 6.592, 6.09], [3.147, 2.494, 5.998], [8.916, 4.972, 12.545], [6.655, 8.021, 11.08], [2.041, 4.934, 5.968], [6.105, 4.55, 7.882], [6.341, 0.931, 7.508], [5.231, 10.444, 9.775], [0.314, 2.493, 8.242], [7.405, 8.448, 8.087], [2.092, 10.01, 10.038], [0.814, 1.424, 7.152], [8.409, 8.034, 5.26], [5.873, 8.886, 7.698], [4.722, 5.277, 10.025], [0.693, 5.272, 6.836], [6.325, 0.248, 10.946], [5.923, 1.51, 11.907], [3.574, 0.929, 6.043], [9.287, 2.164, 8.635], [5.221, 2.864, 9.854], [3.861, 0.274, 7.519], [3.421, 1.531, 11.029], [2.281, 0.068, 5.531], [0.763, 9.507, 9.254], [2.943, 9.681, 14.175], [0.009, 5.231, 12.144], [4.332, 3.491, 12.469], [1.091, 6.616, 9.635], [9.056, 1.205, 9.9], [7.761, 5.933, 13.314], [2.419, 0.333, 11.397], [7.872, 6.982, 7.583], [10.147, 10.115, 5.481], [5.003, 0.852, 5.245], [6.572, 9.451, 11.842], [0.364, 8.043, 9.746], [0.218, 3.897, 7.501], [4.689, 2.428, 11.332], [1.126, 1.139, 11.952], [9.927, 5.966, 6.065], [1.153, 6.205, 8.064], [5.136, 7.7, 10.61], [7.592, 0.254, 5.255], [3.008, 9.915, 12.554], [3.555, 4.084, 8.009], [7.586, 0.704, 10.084], [4.046, 6.227, 12.41], [6.519, 4.793, 13.41], [0.546, 2.468, 11.265], [6.264, 4.364, 6.25], [4.074, 6.51, 10.811], [10.072, 10.478, 9.743], [0.177, 5.66, 10.576], [4.898, 4.13, 8.922], [9.41, 2.159, 11.217], [6.743, 2.852, 5.8], [3.355, 4.049, 6.383], [0.749, 3.777, 12.159], [0.94, 9.397, 7.633], [4.732, 4.597, 5.695], [8.635, 9.6, 5.782], [7.51, 8.294, 9.715], [4.563, 9.501, 21.939], [7.362, 6.053, 17.473], [10.151, 10.354, 15.493], [3.538, 1.112, 20.066], [8.767, 7.266, 16.659], [7.332, 0.755, 23.699], [2.034, 9.499, 21.733], [0.792, 2.501, 23.322], [7.332, 7.757, 23.711], [8.767, 4.394, 20.173], [7.332, 4.25, 23.705], [4.889, 4.255, 23.748], [2.43, 8.231, 18.493], [4.888, 7.749, 23.75], [4.567, 2.503, 21.934], [8.588, 7.906, 20.23], [8.612, 0.404, 20.047], [8.575, 8.952, 18.072], [7.433, 2.694, 15.584], [8.973, 3.854, 17.472], [6.037, 2.502, 23.328], [9.81, 9.501, 21.942], [2.063, 2.393, 19.429], [3.624, 4.073, 20.102], [5.692, 2.586, 19.997], [4.89, 0.754, 23.75], [7.283, 6.01, 21.75], [6.036, 9.501, 23.331], [6.126, 7.385, 19.499], [0.841, 7.96, 19.863], [5.67, 8.809, 15.952], [0.787, 6.002, 23.324], [9.373, 2.543, 19.182], [10.105, 9.559, 19.444], [0.63, 3.828, 19.516], [3.449, 7.752, 22.219], [6.031, 6.002, 23.331], [9.894, 2.863, 14.621], [0.5, 1.073, 19.627], [8.696, 7.753, 22.233], [3.232, 10.067, 17.909], [7.282, 9.503, 21.746], [4.4, 5.893, 19.422], [4.566, 6.004, 21.931], [10.144, 4.255, 23.752], [5.824, 9.729, 17.77], [2.085, 7.755, 23.697], [3.624, 7.748, 20.041], [9.812, 6.005, 21.938], [7.765, 6.075, 19.488], [7.047, 9.282, 19.521], [0.833, 9.421, 17.829], [3.452, 4.253, 22.216], [3.892, 4.931, 14.881], [5.859, 0.439, 19.931], [2.039, 2.504, 21.733], [4.686, 5.174, 17.499], [2.085, 4.249, 23.69], [0.617, 5.875, 19.679], [3.454, 0.752, 22.216], [8.7, 4.254, 22.231], [10.145, 0.753, 23.751], [9.814, 2.505, 21.938], [0.79, 9.499, 23.323], [9.667, 6.363, 18.435], [8.702, 0.753, 22.228], [2.085, 0.75, 23.687], [2.299, 0.357, 15.036], [1.165, 0.534, 16.657], [2.036, 6.008, 21.738], [10.143, 7.75, 23.755], [7.287, 2.508, 21.744], [2.292, 6.106, 18.631], [4.936, 2.153, 18.133], [4.306, 6.152, 16.115], [4.729, 4.942, 13.348], [0.508, 7.622, 14.253], [5.657, 6.926, 15.327], [8.123, 0.522, 13.549], [8.296, 6.364, 14.736], [8.12, 2.6, 13.423], [4.503, 9.571, 14.641], [7.67, 8.901, 15.492], [7.366, 2.484, 18.921], [9.835, 1.548, 17.343], [6.102, 4.641, 19.592], [4.587, 0.432, 18.588], [3.72, 7.654, 16.86], [9.75, 8.587, 13.467], [2.132, 8.275, 14.348], [8.906, 9.809, 14.463], [6.63, 3.861, 17.295], [0.104, 7.219, 15.891], [2.03, 2.114, 17.522], [9.164, 2.701, 16.165]]}, "structure_after_r2SCAN": {"cell_angstrom": [10.5, 10.5, 29.0], "elements": "O O O O Si O O Si Si Si O O Si O O O O Si Si O O O O O Si Si O Si O O O O O Si Si Si O Si Si Si Si O O O O O O Si O O O O O O O O O O Si Si Si O O Si O O Si O O O Si O O O O O Hf O O Hf O O O O Hf O O O O O O O Hf O Hf O Hf O O Hf O O Hf Hf Hf Hf O Hf Hf O O Hf O O Hf O O O O O O Hf Hf O Hf O O O O O Hf Hf Hf O O Hf O Hf O O Hf O O O O O Ge Ge Ge O O O Y O O O O O Ge O O O Ge Y O O Ge", "tags": "10110100000110001001000101100101011111111000110110010101111011101001000121111222212212211111221112221112111221121212212121112112121222221221122211111111111111111111111", "positions_angstrom": [[2.61, 6.807, 10.204], [8.428, 9.501, 7.392], [1.097, 2.534, 9.673], [0.8, 6.129, 13.053], [6.46, 1.243, 5.915], [7.286, 6.894, 12.021], [7.334, 5.438, 5.632], [0.918, 10.482, 6.429], [5.293, 10.36, 8.16], [8.407, 6.592, 6.09], [3.147, 2.494, 5.998], [8.967, 4.88, 12.362], [6.664, 7.984, 11.017], [2.041, 4.934, 5.968], [6.105, 4.55, 7.882], [6.341, 0.931, 7.508], [5.243, 10.428, 9.768], [0.314, 2.493, 8.242], [7.405, 8.448, 8.087], [2.105, 9.972, 9.95], [0.814, 1.424, 7.152], [8.409, 8.034, 5.26], [5.873, 8.886, 7.698], [4.697, 5.245, 10.032], [0.693, 5.272, 6.836], [6.325, 0.2, 10.955], [5.881, 1.471, 11.889], [3.574, 0.929, 6.043], [9.287, 2.164, 8.635], [5.28, 2.84, 9.791], [3.861, 0.274, 7.519], [3.411, 1.532, 10.885], [2.281, 0.068, 5.531], [0.745, 9.47, 9.243], [3.063, 9.596, 13.976], [0.075, 5.128, 12.057], [4.29, 3.506, 12.302], [1.105, 6.605, 9.626], [9.061, 1.18, 9.884], [7.804, 5.809, 13.129], [2.474, 0.295, 11.287], [7.872, 6.982, 7.583], [10.147, 10.115, 5.481], [5.003, 0.852, 5.245], [6.523, 9.38, 11.828], [0.343, 8.013, 9.751], [0.218, 3.897, 7.501], [4.685, 2.396, 11.242], [1.174, 1.042, 11.901], [9.927, 5.966, 6.065], [1.153, 6.205, 8.064], [5.173, 7.676, 10.462], [7.592, 0.254, 5.255], [3.163, 9.859, 12.365], [3.555, 4.084, 8.009], [7.59, 0.703, 10.122], [4.13, 6.28, 12.358], [6.56, 4.669, 13.202], [0.606, 2.389, 11.244], [6.264, 4.364, 6.25], [4.088, 6.533, 10.76], [10.054, 10.444, 9.709], [0.23, 5.571, 10.496], [4.898, 4.13, 8.922], [9.469, 2.117, 11.188], [6.743, 2.852, 5.8], [3.355, 4.049, 6.383], [0.858, 3.705, 12.097], [0.94, 9.397, 7.633], [4.732, 4.597, 5.695], [8.635, 9.6, 5.782], [7.557, 8.329, 9.699], [4.555, 9.311, 21.614], [7.364, 5.918, 17.179], [10.28, 10.211, 15.179], [3.549, 0.944, 19.735], [8.842, 7.097, 16.422], [7.324, 0.565, 23.374], [2.026, 9.309, 21.408], [0.784, 2.311, 22.996], [7.323, 7.567, 23.385], [8.759, 4.2, 19.856], [7.323, 4.06, 23.38], [4.88, 4.065, 23.422], [2.423, 8.065, 18.188], [4.88, 7.559, 23.425], [4.559, 2.313, 21.609], [8.586, 7.722, 19.909], [8.626, 0.223, 19.734], [8.568, 8.776, 17.766], [7.446, 2.494, 15.33], [8.967, 3.717, 17.192], [6.029, 2.312, 23.002], [9.802, 9.311, 21.617], [2.093, 2.264, 19.114], [3.612, 3.892, 19.781], [5.718, 2.394, 19.696], [4.882, 0.564, 23.425], [7.275, 5.82, 21.425], [6.027, 9.311, 23.006], [6.122, 7.198, 19.2], [0.844, 7.775, 19.564], [5.781, 8.63, 15.66], [0.778, 5.812, 22.998], [9.386, 2.367, 18.875], [10.112, 9.376, 19.148], [0.635, 3.664, 19.225], [3.441, 7.561, 21.894], [6.023, 5.812, 23.006], [9.873, 2.801, 14.323], [0.526, 0.914, 19.274], [8.688, 7.563, 21.907], [3.198, 9.937, 17.597], [7.273, 9.313, 21.421], [4.418, 5.731, 19.139], [4.558, 5.814, 21.606], [10.136, 4.065, 23.427], [5.813, 9.55, 17.47], [2.077, 7.565, 23.372], [3.619, 7.581, 19.729], [9.804, 5.815, 21.613], [7.771, 5.881, 19.18], [7.038, 9.096, 19.217], [0.828, 9.257, 17.55], [3.444, 4.063, 21.89], [3.879, 4.783, 14.689], [5.865, 0.253, 19.622], [2.03, 2.314, 21.408], [4.726, 5.021, 17.237], [2.077, 4.059, 23.365], [0.652, 5.699, 19.391], [3.446, 0.562, 21.891], [8.692, 4.064, 21.905], [10.137, 0.563, 23.425], [9.806, 2.315, 21.613], [0.782, 9.309, 22.998], [9.689, 6.178, 18.15], [8.694, 0.563, 21.902], [2.077, 0.56, 23.362], [2.414, 0.268, 14.826], [1.236, 0.403, 16.425], [2.027, 5.818, 21.412], [10.135, 7.56, 23.429], [7.279, 2.317, 21.419], [2.299, 5.946, 18.31], [4.963, 1.982, 17.808], [4.315, 6.016, 15.881], [4.775, 4.913, 13.202], [0.612, 7.557, 14.061], [5.645, 6.748, 15.002], [8.222, 0.394, 13.256], [8.356, 6.216, 14.544], [8.07, 2.474, 13.196], [4.624, 9.469, 14.42], [7.753, 8.768, 15.182], [7.381, 2.294, 18.609], [9.872, 1.414, 17.023], [6.107, 4.45, 19.292], [4.589, 0.272, 18.268], [3.772, 7.516, 16.617], [9.848, 8.447, 13.204], [2.242, 8.194, 14.119], [8.999, 9.684, 14.183], [6.622, 3.667, 17.009], [0.201, 7.135, 15.686], [2.053, 2.036, 17.205], [9.192, 2.581, 15.877]]}, "run_times": ["melt and quench of 2 cells with the learned potential PET-MAD, 64 runs (167 atoms): 2,322 to 6,673 s each on 4 vCPUs (AMD EPYC, Intel Xeon).", "r²SCAN relaxation, 127 runs (167 atoms): 107 to 737 s each on 16 vCPUs (AMD EPYC, Intel Xeon).", "HSE06 single point, 4 runs (167 atoms): 471 to 529 s each on 16 vCPUs (AMD EPYC)."]}